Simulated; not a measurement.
{"formula": "ZnBeSe2", "space_group": "Cm", "property": "orbital make-up of the electronic states", "method": {"name": "r²SCAN, with Löwdin's projections of the states", "program": "our DFT code", "known_error": "In our tests on 61 crystals, our DFT code and VASP agreed within 0.05 eV on a centre and 1 point on a share nine times in ten, but another choice of orbitals often changes a share by 10 to 60% of itself, and typically moves a centre by 0.1 eV, or by 0.3 for an early metal's d and 0.7 for a metal's p."}, "notes": ["Our DFT code projects the states on free atoms' orbitals, made orthogonal by Löwdin's method, and our own script averages over energy, so counts and shares are approximate.", "A shell's centre is the mean energy of the middle 80% of its filled states, over all its element's atoms, and its marks are the means around their 10% and 90% points. Its count includes its share of the bonds, so a formally empty shell has one too.", "In our tests against measurement (in arXiv:1505.05245 and arXiv:2007.11150), r²SCAN put the d states of Zn and Cd 1.6 to 3.2 eV too high.", "Energies are from the valence-band top, and states are counted down to −17 eV. A shell may have gaps between its marks, so its centre is a mean and needn't be a level. Weight in a distant band can pull a mark far out, and the centre too.", "The shares of the highest filled and the lowest empty state are means over any states that are degenerate with them. Those within 0.3 eV can differ, since a flatter band nearby can outweigh that state.", "These states are calculated without spin–orbit coupling, which would split Se 4p.", "The remaining notes are on the crystal's structure and ground state.", "The gap in r²SCAN is typically 20 to 30% too narrow, by our tests."], "caution": "Some of these results are doubtful; see the notes after them.", "values": {"filled_shells": {"Zn 3d": {"electrons_per_atom": 10.0, "centre_eV": -6.51, "lower_mark_eV": -6.7, "upper_mark_eV": -5.9}, "Se 4p": {"electrons_per_atom": 4.8, "centre_eV": -2.75, "lower_mark_eV": -5.4, "upper_mark_eV": -0.9}}, "shares_within_0.3_eV_of_the_valence_band_top_percent": {"Se 4p": 92, "Zn 3d": 5, "the rest": 4}, "shares_within_0.3_eV_of_the_conduction_band_bottom_percent": {"Se 4p": 9, "the rest": 91}, "shares_of_the_highest_filled_state_percent": {"Se 4p": 93, "Zn 3d": 5, "the rest": 2}, "shares_of_the_lowest_empty_state_percent": {"Se 4p": 5, "the rest": 95}}, "structure": {"cell": {"a": 14.188, "b": 3.81, "c": 6.641, "beta": 117.47}, "sites": [["Zn", "2a", 0, 0, 0], ["Zn", "2a", 0.2423, 0, 0.9102], ["Be", "2a", 0.4933, 0, 0.4895], ["Be", "2a", 0.7495, 0, 0.4188], ["Se", "2a", 0.0499, 0, 0.6962], ["Se", "2a", 0.3108, 0, 0.3231], ["Se", "2a", 0.5685, 0, 0.2525], ["Se", "2a", 0.8082, 0, 0.7921]], "relaxed_in": "r²SCAN", "starting_structure": "a calculated one from the Alexandria database"}, "ground_state": {"method": "r²SCAN", "program": "our DFT code", "energy_above_hull_meV_per_atom": 36, "magnetic_order": "none"}, "notes_on_the_results": {"notes": ["The rest of the states lies in shells that aren't named, such as most elements' outer s, or in no orbital, as between the atoms. At the conduction-band bottom it is so large that the named shells are a poor description. Most metals' empty p shells aren't projected on, so their neighbours' counts and shares take in part of that weight."]}, "run_times": {"this_property": ["Our DFT code, r²SCAN single point with density of states (8 atoms, 245 k-points, 2,250-point k-mesh for the density of states): 48 s on 16 vCPUs (AMD EPYC)."]}}